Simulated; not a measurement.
{"formula": "RuP4", "space_group": "P2_1/c", "property": "electric field gradients and quadrupole couplings", "method": {"name": "r²SCAN", "program": "dft", "known_error": "In our tests on 74 crystals, 83 quadrupole couplings of various elements lay typically 10% from the measured ones, and within 25% four times in five, though small ones can be far off."}, "notes": ["The gradients are for atoms at rest. Vzz is the tensor's principal value of largest size. A coupling is the size of eQVzz/h, for the isotope's tabulated quadrupole moment Q (Stone, IAEA, INDC(NDS)-0833, 2021). A site's number counts its element's sites in the structure's order."], "caution": "The crystal's structure or ground state is in some doubt; see the notes after the results.", "structure": {"cell": {"a": 4.703, "b": 4.691, "c": 7.122, "beta": 99.49}, "sites": [["Ru", "2a", 0, 0, 0], ["P", "4e", 0.2151, 0.1911, 0.7485], ["P", "4e", 0.3797, 0.6493, 0.0888]], "relaxed_in": "r²SCAN", "starting_structure": "a calculated one from the Materials Project"}, "values": {"sites": {"Ru": {"Vzz_1e21_V_per_m2": 11.9, "asymmetry": 0.68, "Vzz_axis": "towards a neighbouring P", "isotope": "101Ru", "quadrupole_coupling_size_MHz": 133, "highest_NQR_line_MHz": 37.0}, "P1": {"Vzz_1e21_V_per_m2": -8.0, "asymmetry": 0.69}, "P2": {"Vzz_1e21_V_per_m2": -5.25, "asymmetry": 0.75}}}, "ground_state": {"method": "r²SCAN", "program": "dft", "energy_above_hull_meV_per_atom": 17, "magnetic_order": "none"}, "notes_on_the_results": {"notes": ["By Löwdin's projections, Ru's d orbitals hold 7.49 electrons, and dxy + dx²−y² − (dxz + dyz)/2 − dz² is +0.09, with z along the axis of Vzz. These counts move charge from anions to cations, so they compare only between sites with like neighbours, and to about 0.03 electron. A positive imbalance makes Vzz more positive, but uneven p orbitals, which aren't counted, often outweigh it.", "The remaining notes are on the crystal's structure and ground state.", "The crystal lies 17 meV per atom above another structure of this formula, a measured one (COD 1534314) in space group P-1.", "At its size, the gap in r²SCAN is typically 20 to 40% too narrow, by our tests, and can be under half the real one."]}, "run_times": {"this_property": ["r²SCAN single point with electric field gradients (10 atoms, 252 k-points): 11 s on 4 vCPUs (AMD EPYC).", "r²SCAN single point (10 atoms, 252 k-points): 12 s on 4 vCPUs (AMD EPYC).", "Together these used 92 vCPU-seconds."]}}